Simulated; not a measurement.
{"formula": "Zr3Al3C", "space_group": "Fd-3m", "property": "plasma frequency and Fermi velocity", "method": {"name": "r²SCAN", "program": "The DFT code and BoltzTraP2 26.3.1", "known_error": "In our tests on 28 metals, its plasma frequencies missed the measured ones by 13% in the median and were mostly too high, most of all in the magnets Fe and FeSn, at 1.7 and 2.6 times the measured."}, "notes": ["BoltzTraP2 interpolated the bands from 752 irreducible k-points. The sums over the Fermi surface are at 300 K, without spin–orbit coupling. The plasma frequency is Drude's, unscreened. All electrons are taken to have one mean free path λ, which isn't calculated. Correlations that make electrons heavier are left out."], "structure": {"origin_choice": 2, "cell": {"a": 12.393}, "sites": [["Zr", "48f", 0.4398, 0.125, 0.125], ["Al", "16c", 0, 0, 0], ["Al", "32e", 0.2095, 0.2095, 0.2095], ["C", "16d", 0.5, 0.5, 0.5]], "relaxed_in": "r²SCAN", "starting_structure": "a calculated one from the Alexandria database"}, "values": {"plasma_frequency_eV": 2.12, "rms_fermi_velocity_1e5_m_per_s": 1.94, "resistivity_times_mean_free_path_1e-16_ohm_m2": 23.4}, "ground_state": {"method": "r²SCAN", "program": "dft", "energy_above_hull_meV_per_atom": 79, "magnetic_order": "none"}, "notes_on_the_results": {"notes": ["On their own k-mesh, these sums have 0.78 states per eV and atom at the Fermi level."]}, "run_times": {"this_property": ["r²SCAN single point with band energies, 11 runs (28 atoms, 5×5×5 k-mesh): from 12 s (bands at 16 k-points) to 80 s (bands at 752 k-points) on 16 vCPUs (AMD EPYC), summing to 7.7 min.", "BoltzTraP2, band interpolation and Boltzmann transport, 6 runs (28 atoms): from 4 s (12 bands, 16 irreducible k-points) to 21 s (12 bands, 752 irreducible k-points) on 4 vCPUs (AMD EPYC), summing to 47 s.", "Together these used 2.1 vCPU-hours."]}}